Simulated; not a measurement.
{"formula": "YZrCo4", "space_group": "F-43m", "property": "orbital make-up of the electronic states", "method": {"name": "r²SCAN, with Löwdin's projections of the states", "program": "our DFT code", "known_error": "In our tests on 61 crystals, our DFT code and VASP agreed within 0.05 eV on a centre and 1 point on a share nine times in ten, but another choice of orbitals often changes a share by 10 to 60% of itself, and typically moves a centre by 0.1 eV, or by 0.3 for an early metal's d and 0.7 for a metal's p."}, "notes": ["Our DFT code projects the states on free atoms' orbitals, made orthogonal by Löwdin's method, and our own script averages over energy, so counts and shares are approximate.", "A shell's centre is the mean energy of the middle 80% of its filled states, over all its element's atoms, and its marks are the means around their 10% and 90% points. Its count includes its share of the bonds, so a formally empty shell has one too.", "Energies are from the Fermi level, and states are counted down to −12 eV, or −17 for Y 4d and Zr 4d. A shell may have gaps between its marks, so its centre is a mean and needn't be a level. Weight in a distant band can pull a mark far out, and the centre too.", "Densities of states are of both spins, and are converged to about 5%, except beside narrow peaks and in dips. Those at the Fermi level are averaged over about 0.1 eV, so beside a steep edge they take in its tail.", "The rest of the states lies in shells that aren't named, such as most elements' outer s, or in no orbital, as between the atoms. Most metals' empty p shells aren't projected on, so their neighbours' counts and shares take in part of that weight.", "The d shell of Y is wide enough to take in part of the neighbours' states, so its weight in the filled states and at the Fermi level can be too high.", "The remaining notes are on the crystal's structure and ground state.", "r²SCAN puts the magnetic metals Cr, Fe and Co too low in energy beside many of their compounds, so one that has been made can seem unstable, most of all where that element is among its competing phases.", "r²SCAN can give a metal moments that are too large, or that the real one lacks, and can choose the wrong order."], "structure": {"cell": {"a": 7.047}, "sites": [["Y", "4a", 0, 0, 0], ["Zr", "4c", 0.25, 0.25, 0.25], ["Co", "16e", 0.6247, 0.6247, 0.6247]], "relaxed_in": "r²SCAN", "starting_structure": "a calculated one from the Alexandria database"}, "values": {"filled_shells": {"Y 4d": {"electrons_per_atom": 2.5, "centre_eV": -2.61, "lower_mark_eV": -4.7, "upper_mark_eV": -0.7}, "Zr 4d": {"electrons_per_atom": 3.1, "centre_eV": -2.46, "lower_mark_eV": -4.5, "upper_mark_eV": -0.7}, "Co 3d": {"electrons_per_atom": 7.8, "centre_eV": -2.27, "lower_mark_eV": -3.8, "upper_mark_eV": -0.7}}, "states_at_the_fermi_level_per_eV_per_atom": 0.65, "mean_states_per_eV_per_atom_in_ranges_from_the_fermi_level": {"−1.5 to 0 eV": 1.09, "−0.3 to 0 eV": 0.93, "0 to 0.3 eV": 0.54, "0 to 1.5 eV": 1.08}, "shares_at_the_fermi_level_percent": {"Co 3d": 61, "Zr 4d": 12, "Y 4d": 10, "the rest": 18}, "states_at_the_fermi_level_per_eV_per_atom_of_its_element": {"Y 4d": 0.38, "Zr 4d": 0.46, "Co 3d": 0.6}}, "ground_state": {"method": "r²SCAN", "program": "our DFT code", "energy_above_hull_meV_per_atom": 77, "magnetic_order": "ferrimagnetic"}, "notes_on_the_results": {"notes": ["Within 1.5 eV of the Fermi level the density of states, per eV and atom and averaged over about 0.1 eV, is highest (2.23) at the lower end of that range. Within 1.5 eV of the Fermi level it is lowest (0.53) at +0.15 eV."]}, "run_times": {"this_property": ["Our DFT code, r²SCAN single point with density of states (6 atoms, 9×9×9 k-mesh, 16×16×16 k-mesh for the density of states, spin-polarised): 74 s on 4 vCPUs (AMD EPYC)."]}}